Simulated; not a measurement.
{"formula": "KYMo2O8", "space_group": "P-3m1", "property": "spin–orbit splittings at the band edges", "method": {"name": "r²SCAN with spin–orbit coupling", "program": "dft", "known_error": "In our tests on 11 semiconductors with no atom heavier than tellurium, r²SCAN's split-off energies were typically 5% under the measured ones (in Carrier and Wei, arXiv:cond-mat/0403409), while its gaps are usually too narrow, and its spin splittings have had only one test against measurement (Sakano et al., arXiv:1205.3005)."}, "notes": ["The bands, and so the gap, were made self-consistent with spin–orbit coupling, with no atom moved.", "The crystal has an inversion, which with time reversal keeps every level twofold, so no band's spins are split.", "The remaining notes are on the crystal's structure and ground state.", "In a wide-gap oxide of Ti, V, Nb, Ta, Mo or W, the gap in r²SCAN is typically 0 to 15% below the measured edge of absorption, by our tests."], "values": {"r²SCAN_gap_without_the_coupling_eV": 4.48, "r²SCAN_gap_with_the_coupling_eV": 4.46, "valence_top_at": "M", "conduction_bottom_at": "Γ", "valence_spin_splitting_meV": 0, "valence_spin_splitting_coefficient_α_eV_Å": 0, "conduction_spin_splitting_meV": 0, "conduction_spin_splitting_coefficient_α_eV_Å": 0}, "structure": {"cell": {"a": 5.942, "c": 7.359}, "sites": [["K", "1a", 0, 0, 0], ["Y", "1b", 0, 0, 0.5], ["Mo", "2d", "1/3", "2/3", 0.2302], ["O", "2d", "1/3", "2/3", -0.0035], ["O", "6i", 0.1696, 0.8304, 0.3088]], "relaxed_in": "r²SCAN", "starting_structure": "a calculated one from the Alexandria database"}, "ground_state": {"method": "r²SCAN", "program": "dft", "energy_above_hull_meV_per_atom": 34, "magnetic_order": "none"}, "notes_on_the_results": {"notes": ["Without the coupling, neither edge is a threefold level that lies clear of the other bands, so no split-off energy is given.", "The remaining notes are on the crystal's structure and ground state.", "The crystal lies 34 meV per atom above another structure of this formula, one from the Materials Project in space group Pbcn."]}, "run_times": {"this_property": ["r²SCAN+SOC single point with band energies (12 atoms, 48 k-points, with a search for the band edges over many further k-points): 5 s on 16 vCPUs (Intel Xeon)."]}}